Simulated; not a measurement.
{"formula": "Ni2VGe", "space_group": "P2_1/m", "property": "magnetic ground state among collinear orders", "method": {"name": "r²SCAN", "program": "dft", "known_error": "On metals of V to Ni other than oxides and halides in our tests, it told rightly whether a magnet has a net moment or is an antiferromagnet in 82 of 96, made strong magnets' net moments 14% too large on average, and gave moments to 13 of 22 that have no magnetic order. Its competing phases and elements may have used any of our builds. Put on one zero, their energies agreed within 0.13 meV per atom in nine of ten, but about one magnetic run in fifty ended in another state."}, "notes": ["The moments are spins alone, and a site's is that within a sphere whose radius is about 0.4 of its atom's shortest bond.", "A label such as Ni1 counts that element's sites, in the structure's order.", "Plain r²SCAN's moments in the antiferromagnetic metals that we tested were about right where the measured ones are large, but 1 to 2 μB too high where those are about 2 μB or less. Plain r²SCAN also gives moments, small or large, to many metals that have no magnetic order."], "caution": "Some of these results are doubtful; see the notes after them.", "values": {"magnetic_order": "antiferromagnetic", "kind_of_order_is_decided_in_this_method": true, "net_moment_μB_per_formula_unit": 0.0, "site_moments_μB": {"Ni1": [0.18, -0.18], "Ni2": [0.04, -0.04], "V": [1.44, -1.44]}, "list_of_orders": [{"order": "the ground state's order (spins opposed in all of the V–V pairs at 3.02 Å, half at 3.67 Å and all at 4.64 Å)", "energy_meV_per_magnetic_atom": -91}, {"order": "spins opposed in all of the V–V pairs at 3.02 Å, half at 3.67 Å and none at 4.64 Å", "energy_meV_per_magnetic_atom": -51}, {"order": "spins opposed in all of the V–V pairs at 3.02 Å, none at 3.67 Å and none at 4.64 Å (1.1 μB on V)", "energy_meV_per_magnetic_atom": -23}, {"order": "spins opposed in none of the V–V pairs at 3.02 Å, half at 3.67 Å and all at 4.64 Å (1.0 μB on V)", "energy_meV_per_magnetic_atom": -15.9}, {"order": "parallel spins (0.3 μB on V)", "energy_meV_per_magnetic_atom": 0}]}, "structure": {"cell": {"a": 5.063, "b": 3.667, "c": 5.426, "beta": 101.99}, "sites": [["Ni", "2e", 0.1124, 0.25, 0.3325], ["Ni", "2e", 0.6097, 0.25, 0.3975], ["V", "2e", 0.683, 0.25, 0.8905], ["Ge", "2e", 0.1721, 0.25, 0.7757]], "relaxed_in": "r²SCAN", "starting_structure": "a calculated one from the Alexandria database"}, "ground_state": {"method": "r²SCAN", "program": "dft", "energy_above_hull_meV_per_atom": 95}, "notes_on_the_results": {"notes": ["By their coarse meshes of k-points, the list's energies can be several meV off.", "Spins are opposed in all of the V–V pairs at 3.02 Å and in half at 3.67 Å. The spins form alternating (010) layers, 1.8 Å apart.", "This is the lowest state found from 36 collinear starts. The list's distances and energies, per V, are from rougher runs with fewer k-points, on one structure close to the final one. With the two compared states relaxed and with the full k-points, this state lies 55 meV per V below parallel spins."]}}